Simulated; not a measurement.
{"formula": "Cu2AgAl2", "space_group": "P4/mbm", "property": "orbital make-up of the electronic states", "method": {"name": "r²SCAN, with Löwdin's projections of the states", "program": "our DFT code", "known_error": "In our tests on 61 crystals, our DFT code and VASP agreed within 0.05 eV on a centre and 1 point on a share nine times in ten, but another choice of orbitals often changes a share by 10 to 60% of itself, and typically moves a centre by 0.1 eV, or by 0.3 for an early metal's d and 0.7 for a metal's p."}, "notes": ["Our DFT code projects the states on free atoms' orbitals, made orthogonal by Löwdin's method, and our own script averages over energy, so counts and shares are approximate.", "A shell's centre is the mean energy of the middle 80% of its filled states, over all its element's atoms, and its marks are the means around their 10% and 90% points. Its count includes its share of the bonds, so a formally empty shell has one too.", "Energies are from the Fermi level, and states are counted down to −12 eV, or −17 for Al 3p. A shell may have gaps between its marks, so its centre is a mean and needn't be a level. Weight in a distant band can pull a mark far out, and the centre too.", "Densities of states are of both spins, and are converged to about 5%, except beside narrow peaks and in dips. Those at the Fermi level are averaged over about 0.1 eV, so beside a steep edge they take in its tail.", "The rest of the states lies in shells that aren't named, such as most elements' outer s, or in no orbital, as between the atoms. Most metals' empty p shells aren't projected on, so their neighbours' counts and shares take in part of that weight."], "structure": {"cell": {"a": 7.188, "c": 2.744}, "sites": [["Cu", "4g", 0.1233, 0.6233, 0], ["Ag", "2a", 0, 0, 0], ["Al", "4h", 0.3273, 0.8273, 0.5]], "relaxed_in": "r²SCAN", "starting_structure": "a calculated one from the Alexandria database"}, "values": {"filled_shells": {"Cu 3d": {"electrons_per_atom": 9.7, "centre_eV": -4.25, "lower_mark_eV": -5.5, "upper_mark_eV": -3.3}, "Ag 4d": {"electrons_per_atom": 9.8, "centre_eV": -5.64, "lower_mark_eV": -6.9, "upper_mark_eV": -4.1}, "Al 3p": {"electrons_per_atom": 2.7, "centre_eV": -4.32, "lower_mark_eV": -8.2, "upper_mark_eV": -1.0}}, "states_at_the_fermi_level_per_eV_per_atom": 0.22, "mean_states_per_eV_per_atom_in_ranges_from_the_fermi_level": {"−1.5 to 0 eV": 0.23, "−0.3 to 0 eV": 0.2, "0 to 0.3 eV": 0.23, "0 to 1.5 eV": 0.3}, "shares_at_the_fermi_level_percent": {"Al 3p": 45, "Cu 3d": 12, "Ag 4d": 5, "the rest": 38}, "states_at_the_fermi_level_per_eV_per_atom_of_its_element": {"Cu 3d": 0.063, "Ag 4d": 0.052, "Al 3p": 0.25}}, "ground_state": {"method": "r²SCAN", "program": "our DFT code", "energy_above_hull_meV_per_atom": 100, "magnetic_order": "none"}, "notes_on_the_results": {"notes": ["Within 1.5 eV of the Fermi level the density of states, per eV and atom and averaged over about 0.1 eV, is highest (0.38) at the upper end of that range. Within 1.5 eV of the Fermi level it is lowest (0.19) at −0.25 eV."]}, "run_times": {"this_property": ["Our DFT code, r²SCAN single point with density of states (10 atoms, 325 k-points, 1,944-point k-mesh for the density of states): 19 s on 16 vCPUs (Intel Xeon)."]}}